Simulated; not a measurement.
{"formula": "Ca2CuO2Br2", "space_group": "I4/mmm", "property": "phonon spectrum", "method": {"name": "harmonic phonons by finite displacements in r²SCAN+rVV10", "program": "The DFT code for the forces and phonopy 4.13 for the interpolation, with our own scripts for the force constants and sums", "known_error": "In our tests of r²SCAN on magnetic insulators, mostly with a U, the highest optical frequency at Γ, without any longitudinal shift, was typically 1% from the measured one and at worst 35% (17 crystals), and the entropy, which lacks the spins' part, up to 22% too low (4)."}, "notes": ["The force constants are from frozen waves at 5 distinct wavevectors, on a superlattice that is at least 7 Å across.", "Its magnetic state has less symmetry than its space group, as has any distortion that comes with it, which can split modes, and where it makes two kinds of one named point, the softer is listed.", "The LO–TO splitting is from Born charges and ε∞ found by perturbation theory with PBEsol+U, on the crystal as relaxed in PBEsol+U, with a U of 7 eV on Cu, so the longitudinal modes and the highest frequency are less sure than the rest.", "The optical frequencies at Γ are without the shift of the longitudinal modes.", "The sums over the modes are given whether or not the crystal survives to each temperature, and leave out anharmonicity, thermal expansion and the spins' part.", "An instability between the calculated wavevectors could be missed, as could a weak one to a uniform strain.", "The Debye temperature is that of a Debye spectrum with the same mean frequency, and can lie far from the usual one, which rests on the sound waves.", "The dispersion's lines are in the reciprocal axes of the conventional cell, and run from Γ up to the wave that doubles the primitive cell. A point with * is interpolated, which is least sure for the lowest branches, and can make a real mode imaginary. At ζ = 0 the longitudinal modes have their shift for that direction. On a superlattice under 10 Å across, a low mode with * can be off by half or more, as one was in our test of HfVGe. The moments make some equivalent directions unlike. Each line is only one of those, and its indices don't say which.", "Wavevectors q are in the reciprocal axes of the conventional cell.", "The remaining notes are on the crystal's structure and ground state.", "Without a U, the gap in r²SCAN+rVV10 of a compound with moments on an open d shell can be several times too narrow.", "r²SCAN+rVV10 can choose the wrong magnetic order, or give one to a crystal that really has none."], "caution": "Some of these results are doubtful; see the notes after them.", "structure": {"cell": {"a": 3.844, "c": 17.205}, "sites": [["Ca", "4e", 0, 0, 0.4102], ["Cu", "2a", 0, 0, 0], ["O", "4c", 0, 0.5, 0], ["Br", "4e", 0, 0, 0.1715]], "relaxed_in": "r²SCAN+rVV10", "starting_structure": "a measured one from the Crystallography Open Database"}, "values": {"has_imaginary_modes": false, "highest_frequency_cm-1": 663, "optical_frequencies_at_gamma_cm-1": [75, 75, 96, 96, 123, 130, 158, 158, 160, 197, 197, 227, 295, 341, 341, 368, 626, 626], "highest_longitudinal_frequency_at_gamma_cm-1": 662, "frequencies_at_zone_boundary_cm-1": {"q = (0, 0, 1)": [31, 31, 35, 60, 60, 103, 103, 108, 141, 157, 157, 182, 197, 197, 227, 298, 341, 341, 434, 626, 626], "q = (1/2, 0, 1/2)": [78, 79, 84, 96, 113, 113, 122, 137, 147, 159, 196, 218, 221, 257, 268, 278, 288, 316, 400, 572, 612], "q = (1/2, 1/2, 0)": [88, 100, 108, 109, 111, 112, 118, 142, 157, 187, 187, 193, 194, 226, 230, 230, 328, 328, 463, 472, 622]}, "dispersion_cm-1": {"(ζ, 0, 0)": {"ζ = 0": [0, 0, 0, 75, 75, 97, 102, 123, 130, 158, 158, 160, 197, 227, 236, 295, 341, 368, 375, 626, 662], "ζ = 1/4*": [53, 62, 78, 87, 96, 114, 120, 127, 147, 153, 182, 195, 199, 235, 247, 269, 330, 331, 388, 619, 628], "ζ = 1/2*": [78, 79, 83, 104, 105, 113, 124, 137, 147, 159, 196, 219, 219, 257, 268, 278, 288, 316, 401, 572, 612], "ζ = 3/4*": [47, 68, 72, 91, 98, 111, 118, 127, 152, 160, 176, 195, 203, 234, 249, 257, 330, 347, 386, 619, 623], "ζ = 1": [31, 31, 35, 60, 60, 103, 103, 108, 141, 157, 157, 182, 197, 197, 227, 298, 341, 341, 434, 626, 626]}, "(ζ, ζ, 0)": {"ζ = 0": [0, 0, 0, 75, 75, 97, 102, 123, 130, 158, 158, 160, 197, 227, 236, 295, 341, 368, 375, 626, 662], "ζ = 1/8*": [34, 53, 76, 80, 81, 112, 113, 121, 149, 151, 165, 181, 210, 231, 231, 273, 324, 348, 396, 604, 659], "ζ = 1/4*": [70, 85, 93, 95, 102, 116, 120, 141, 148, 178, 198, 214, 224, 230, 235, 256, 286, 303, 430, 550, 644], "ζ = 3/8*": [96, 102, 107, 107, 107, 119, 130, 145, 148, 186, 194, 195, 200, 227, 232, 255, 305, 306, 455, 496, 628], "ζ = 1/2": [88, 100, 108, 109, 111, 112, 118, 142, 157, 187, 187, 193, 194, 226, 230, 230, 328, 328, 463, 472, 622]}, "(0, 0, ζ)": {"ζ = 0": [0, 0, 0, 75, 75, 97, 97, 123, 138, 158, 158, 179, 197, 197, 227, 295, 341, 341, 431, 626, 626], "ζ = 1/4*": [10, 10, 13, 73, 73, 98, 98, 120, 139, 158, 158, 179, 197, 197, 227, 295, 341, 341, 431, 626, 626], "ζ = 1/2*": [20, 20, 24, 68, 68, 100, 100, 115, 140, 157, 157, 180, 197, 197, 227, 296, 341, 341, 432, 626, 626], "ζ = 3/4*": [28, 28, 32, 63, 63, 102, 102, 110, 141, 157, 157, 182, 197, 197, 227, 297, 341, 341, 434, 626, 626], "ζ = 1": [31, 31, 35, 60, 60, 103, 103, 108, 141, 157, 157, 182, 197, 197, 227, 298, 341, 341, 434, 626, 626]}}, "density_of_states": {"bin_width_cm-1": 40, "percent_of_modes": [1, 6, 24, 13, 10, 14, 9, 6, 3, 2, 2, 1, 1, 1, 2, 4, 1]}, "mean_frequency_cm-1": 224, "mean_frequency_by_element_cm-1": {"Ca": 190, "Cu": 227, "O": 379, "Br": 102}, "debye_temperature_of_the_mean_frequency_K": 430, "widest_gap_cm-1": 9, "branch_groups": [{"branches": 19, "range_cm-1": [0, 463], "kinetic_energy_percent": {"Br": 32, "Ca": 32, "O": 22, "Cu": 15}}, {"branches": 2, "range_cm-1": [472, 663], "kinetic_energy_percent": {"O": 91}}], "zero_point_energy_meV_per_atom": 41.7, "vibrational_free_energy_meV_per_atom": {"50 K": 41, "100 K": 38, "200 K": 22, "298 K": -4, "600 K": -125, "1000 K": -343}, "vibrational_entropy_J_per_K_mol_atoms": {"50 K": 2.8, "100 K": 9.5, "200 K": 21.2, "298 K": 29.6, "600 K": 45.9, "1000 K": 58.3}, "isochoric_heat_capacity_J_per_K_mol_atoms": {"50 K": 6.1, "100 K": 13.4, "200 K": 19.8, "298 K": 22.1, "600 K": 24.1, "1000 K": 24.6}, "isochoric_specific_heat_at_298_K_J_per_g_K": 0.461, "mean_on_site_force_constant_N_per_m": {"Ca": 94, "Cu": 248, "O": 161, "Br": 53}, "rms_displacement_along_one_axis_at_298_K_Å": {"Ca": 0.096, "Cu": 0.079, "O": 0.097, "Br": 0.108}, "rms_displacement_along_one_axis_at_0_K_Å": {"Ca": 0.051, "Cu": 0.039, "O": 0.06, "Br": 0.048}, "rms_displacement_by_axis_at_298_K_Å": {"Ca": {"c": 0.111, "perpendicular to c": 0.087}, "Cu": {"c": 0.106, "perpendicular to c": 0.06}, "O": {"c": 0.123, "perpendicular to c": 0.081}, "Br": {"c": 0.108, "perpendicular to c": 0.109}}}, "ground_state": {"method": "r²SCAN+rVV10", "program": "dft", "energy_above_hull_meV_per_atom": 0, "magnetic_order": "antiferromagnetic"}, "notes_on_the_results": {"notes": ["The zone's boundary is listed only where a wave doubles the cell. The softest mode there has 36% of its kinetic energy on Br, 28% on Ca, 24% on Cu and 12% on O, and moves the atoms mostly perpendicular to c.", "The displacements are rough, since they rest on long waves that slide layers, chains or molecules past one another.", "The forces are those of its calculated antiferromagnetic order at 0 K."]}, "run_times": {"this_property": ["r²SCAN+rVV10 single point, 36 runs (spin-polarised): from 42 s (14 atoms, 256 k-points) to 2.3 min (28 atoms, 128 k-points) on 16 vCPUs (AMD EPYC), summing to 45 min.", "PBEsol+U single point, 4 runs (14 atoms, spin-polarised): from 9 s to 14 s (both of those: 36 k-points) on 4 vCPUs (AMD EPYC), summing to 44 s.", "PBEsol+U search for the lowest filling of the orbitals, 2 runs (14 atoms, 15 k-points, spin-polarised, light settings): 6 to 9 s each on 4 vCPUs (AMD EPYC).", "PBEsol+U relaxation (14 atoms, 36 k-points, spin-polarised, 7 steps): 29 s on 4 vCPUs (AMD EPYC).", "PBEsol+U relaxation (14 atoms, 200 k-points, spin-polarised, 2 steps): 12 s on 16 vCPUs (AMD EPYC).", "PBEsol+U single point with band energies, 3 runs (14 atoms, 200 k-points, spin-polarised): from 12 s (bands at 17 k-points) to 14 s (bands at 50 k-points) on 16 vCPUs (AMD EPYC), summing to 40 s.", "PBEsol+U DFPT permittivity and Born charges with their ground state (14 atoms, 75 k-points, 768-point k-mesh for the field's response in a reduced basis, spin-polarised): 6.2 min on 16 vCPUs (AMD EPYC).", "phonopy, phonon spectrum and thermal properties from given force constants (7 atoms): 2 s on 4 vCPUs (AMD EPYC).", "phonopy, phonon density of states from given force constants (7 atoms): 2 s on 4 vCPUs (AMD EPYC).", "phonopy, phonon dispersion from given force constants (7 atoms): 2 s on 4 vCPUs (AMD EPYC).", "Together these used 14 vCPU-hours."]}}